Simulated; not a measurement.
{"formula": "Cs3CuBr5", "space_group": "I422", "property": "Bader charges", "method": {"name": "r²SCAN+U+rVV10 (U = 3 eV on Cu), with Bader's analysis of the density", "program": "our DFT code", "known_error": "In our tests on over 100 crystals, our DFT code's and VASP's mean charges of an element differed by 0.01 e in the median, and by about 0.3 e at most, in perchlorates, where our DFT code's match a calculation with all the electrons."}, "notes": ["Sites are numbered by element in the order of the structure's list, and are given only where an element's atoms differ by 0.05 e or more.", "A Bader charge is not an oxidation state: in a salt it's usually smaller, and in an alloy it also counts how the atoms share the space.", "Our own script averages the atoms' charges, and gives any maximum of the density on a bond between two like atoms of a non-metal or metalloid to those atoms.", "The remaining notes are on the crystal's structure and ground state.", "In our tests on five chlorides and bromides, the gap in r²SCAN with a U was up to 1.5 eV too narrow.", "r²SCAN+U+rVV10 can choose the wrong magnetic order, or give one to a crystal that really has none.", "With a U, an order of the d orbitals can distort a crystal far more than it really does."], "caution": "The crystal's structure or ground state is in some doubt; see the notes after the results.", "structure": {"cell": {"a": 9.414, "c": 15.333}, "sites": [["Cs", "2a", 0, 0, 0], ["Cs", "2b", 0, 0, 0.5], ["Cs", "8j", 0.1602, 0.6602, 0.25], ["Cu", "4c", 0, 0.5, 0], ["Br", "4e", 0, 0, 0.2388], ["Br", "16k", 0.1276, 0.3468, 0.4045]], "relaxed_in": "r²SCAN+U+rVV10 (U = 3 eV on Cu)", "starting_structure": "a calculated one from the Alexandria database"}, "values": {"mean_charges_e": {"Cs": 0.84, "Cu": 0.8, "Br": -0.67}, "charges_of_unlike_sites_e": {"Br1": -0.82, "Br2": -0.63}, "mean_basin_volumes_Å3": {"Cs": 38.6, "Cu": 14.2, "Br": 41.8}}, "ground_state": {"method": "r²SCAN+U+rVV10", "program": "our DFT code", "energy_above_hull_meV_per_atom": 17, "magnetic_order": "ferromagnetic", "kind_of_order_is_decided_in_this_method": false}, "notes_on_the_results": {"notes": ["The remaining notes are on the crystal's structure and ground state.", "The crystal's relaxation began in space group I4/mcm with 18 atoms in the primitive cell, and didn't keep that symmetry.", "The magnetic order is undecided, since the lowest states are too close to rank with confidence."]}, "run_times": {"this_property": ["Our DFT code, r²SCAN+U+rVV10 single point with Bader charges (18 atoms, 4×4×4 k-mesh, spin-polarised): 68 s on 16 vCPUs (Intel Xeon)."]}}